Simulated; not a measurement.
{"formula": "W3MoSe6S2", "space_group": "P3m1", "property": "Seebeck coefficient against doping and temperature", "of": {"carriers": "electrons"}, "method": {"name": "Boltzmann equation at a constant relaxation time, on r²SCAN's bands with spin–orbit coupling and without rVV10", "program": "The DFT code and BoltzTraP2 26.3.1", "known_error": "In our tests on 18 doped crystals with gaps under 1 eV in r²SCAN, it missed 76 measured coefficients by 24 μV/K in the median, and nine in ten by under 100. Our checks add no k-points between the lines that a note describes, so a value can occasionally be off by several times what they show, above all where many bands cross near an edge, as in a supercell."}, "notes": ["The undoped values hang on the gap, and the coefficient above all on the assumption that electrons and holes have the same relaxation time. At 300 K they hold only for a perfect crystal, since a real one's defects can outnumber so few carriers.", "Each mass is that of one parabolic band with as many electrons and the same conductivity or Seebeck coefficient. Those are of the electrons alone, and count the undoped crystal's own among them.", "While one sign of carrier conducts, the coefficient depends on how the relaxation time changes with energy, and not on its length. The second set of values has scattering in proportion to the density of states, which in doped crystals missed measurements by more, nearly always falling short, and sometimes had the wrong sign.", "Doping only moves the Fermi level in the static crystal's bands, which is crude at 10²¹ per cm³. Phonon drag and polarons are left out, and whether the crystal can be so doped or so heated isn't calculated."], "caution": "Some of these results are doubtful; see the notes after them.", "structure": {"cell": {"a": 3.266, "c": 25.963}, "sites": [["W", "1a", 0, 0, 0], ["W", "1a", 0, 0, 0.5003], ["W", "1b", "1/3", "2/3", 0.2459], ["Mo", "1b", "1/3", "2/3", 0.7543], ["Se", "1a", 0, 0, 0.1813], ["Se", "1a", 0, 0, 0.3105], ["Se", "1a", 0, 0, 0.69], ["Se", "1a", 0, 0, 0.8187], ["Se", "1b", "1/3", "2/3", 0.4357], ["Se", "1b", "1/3", "2/3", 0.565], ["S", "1b", "1/3", "2/3", 0.059], ["S", "1b", "1/3", "2/3", 0.941]], "relaxed_in": "r²SCAN+rVV10", "starting_structure": "a calculated one from the Alexandria database"}, "values": {"net_doping_per_cm3": [1e+18, 1e+19, 1e+20, 1e+21], "seebeck_coefficient_microvolt_per_K": {"300 K": [-442, -244, -65, null], "600 K": [-449, -305, -114, -61], "900 K": [-153, -302, -158, -81]}, "seebeck_coefficient_with_scattering_by_density_of_states_microvolt_per_K": {"300 K": [-426, -231, -56, null], "600 K": [-466, -290, -97, 44], "900 K": [-308, -302, -122, 44]}, "seebeck_coefficient_by_axis_microvolt_per_K": {"a": {"300 K": [-442, -244, -65, null], "600 K": [-450, -305, -114, -59], "900 K": [-160, -303, -157, -78]}, "c": {"300 K": [null, null, null, null], "600 K": [732, null, null, null], "900 K": [543, null, null, null]}}, "conductivity_over_relaxation_time_1e18_per_ohm_m_s": {"300 K": [0.061, 0.61, 5.8, null], "600 K": [0.065, 0.58, 5.5, 31], "900 K": [0.27, 0.61, 5.1, 30]}, "conductivity_over_relaxation_time_by_axis_1e18_per_ohm_m_s": {"a": {"300 K": [0.092, 0.92, 8.7, null], "600 K": [0.098, 0.88, 8.2, 46], "900 K": [0.4, 0.91, 7.6, 43]}, "c": {"300 K": [null, null, null, null], "600 K": [0.00019, null, null, null], "900 K": [0.0083, null, null, null]}}, "undoped_seebeck_coefficient_microvolt_per_K": {"300 K": -255, "600 K": -140, "900 K": -95}, "undoped_seebeck_coefficient_with_scattering_by_density_of_states_microvolt_per_K": {"300 K": -706, "600 K": -399, "900 K": -288}, "undoped_seebeck_coefficient_by_axis_microvolt_per_K": {"a": {"300 K": -268, "600 K": -148, "900 K": -103}, "c": {"300 K": 1128, "600 K": 750, "900 K": 557}}, "undoped_conductivity_over_relaxation_time_1e18_per_ohm_m_s": {"300 K": 4.5e-05, "600 K": 0.026, "900 K": 0.25}, "undoped_conductivity_over_relaxation_time_by_axis_1e18_per_ohm_m_s": {"a": {"300 K": 6.7e-05, "600 K": 0.038, "900 K": 0.37}, "c": {"300 K": 1.3e-06, "600 K": 0.00067, "900 K": 0.0096}}, "undoped_carriers_of_each_sign_per_cm3": {"300 K": 460000000000000.0, "600 K": 2.8e+17, "900 K": 3e+18}, "fermi_level_above_the_conduction_band_bottom_eV": {"300 K": [-0.08, -0.01, 0.11, null], "600 K": [-0.19, -0.07, 0.1, 0.49], "900 K": [-0.23, -0.14, 0.07, 0.46]}, "conductivity_mass_in_electron_masses": {"300 K": [0.46, 0.46, 0.49, null], "600 K": [0.48, 0.48, 0.51, 0.9], "900 K": [0.52, 0.52, 0.56, 0.95]}, "seebeck_mass_in_electron_masses": {"300 K": [0.67, 0.65, 0.47, null], "600 K": [0.54, 0.53, 0.46, 1.0], "900 K": [0.5, 0.5, 0.47, 0.94]}, "highest_power_factor_over_relaxation_time_1e10_W_per_m_K2_s": {"300 K": 4.3, "600 K": 12, "900 K": 19}, "doping_at_that_power_factor_per_cm3": {"300 K": 3e+19, "600 K": 1e+21, "900 K": 1e+21}, "seebeck_coefficient_at_that_power_factor_microvolt_per_K": {"300 K": -167, "600 K": -61, "900 K": -81}, "with_a_coefficient_of_at_least_100_microvolt_per_K": {"highest_power_factor_over_relaxation_time_1e10_W_per_m_K2_s": {"600 K": 8.1, "900 K": 13}, "doping_at_that_power_factor_per_cm3": {"600 K": 5e+19, "900 K": 1e+20}, "seebeck_coefficient_at_that_power_factor_microvolt_per_K": {"600 K": -172, "900 K": -161}}, "gap_of_these_bands_eV": 0.57}, "ground_state": {"method": "r²SCAN+rVV10", "program": "dft", "energy_above_hull_meV_per_atom": 12, "magnetic_order": "none"}, "notes_on_the_results": {"notes": ["The undoped crystal's own electrons and holes change the coefficient by 10 μV/K or more up to 10¹⁸ per cm³ at 600 K and up to 10¹⁹ at 900 K, and the second set's often at heavier doping and lower temperature too. Those values hang on the gap, and on giving electrons and holes the same relaxation time. r²SCAN usually makes a gap too narrow. HSE06 gives these bands a gap of 0.78 eV.", "The bands have a gap of 0.57 eV, against a gap of 0.64 eV without spin–orbit coupling.", "The sums count the calculated bands' states within 1.2 eV of the band edges, with BoltzTraP2's limit on the Fermi function's argument (fd._FD_XMAX) set to 60. For the second set, our script finds the mean squared velocity at each energy in bins of 0.005 meV, on up to eight randomly shifted k-meshes.", "BoltzTraP2 interpolated the bands from 507 k-points that symmetry leaves distinct, and misses further points near the edges by about 1 meV. The crystal's lattice planes lie up to 26.0 Å apart, so each k-point near a band edge was put on a line of 16 across the zone, at right angles to those planes. As a check, the sums were repeated with lines of half as many, and with a Fourier series that is smoother from one line to the next, each time with other random shifts. That changes the given tables of Seebeck coefficients and conductivities by 4% or less, with a coefficient's size taken as at least 86 μV/K and at most 500. Any that it changes by over 5%, or doesn't give, is null, as is an axis's coefficient wherever its conductivity is. So is any mass or power factor that rests on one, or itself changes by over 10%, or whose best doping isn't settled.", "A Seebeck coefficient is also null where the Fermi level would lie over 0.5 eV beyond the gap, which wasn't calculated.", "The values without an axis are for grains of all orientations side by side. It can conduct under 5% as well along c as it does at best, so the coefficient there is of little use, and a few carriers of the other sign can set it.", "The highest power factor is sought among the dopings of 10¹⁷ to 10²¹ per cm³ that give the coefficient the carriers' own sign, and leave the Fermi level within 0.5 eV of the gap. At 600 and 900 K it is still rising at one of those limits. At 600 and 900 K its coefficient is under 100 μV/K in size, so the carriers' own conduction of heat would leave a poor thermoelectric.", "The remaining notes are on the crystal's structure and ground state.", "At its size, the gap in r²SCAN+rVV10 is typically 20 to 40% too narrow, by our tests, and can be under half the real one."]}, "run_times": {"this_property": ["r²SCAN single point, 2 runs (12 atoms): 9 s (49 k-points) and 22 s (225 k-points) on 4 vCPUs (AMD EPYC).", "r²SCAN single point with band energies (12 atoms, 144 k-points, bands at 78 k-points): 14 s on 16 vCPUs (AMD EPYC).", "r²SCAN single point with band energies, 2 runs (12 atoms, 144 k-points): 15 s (bands at 6 k-points) and 20 s (bands at 17 k-points) on 4 vCPUs (AMD EPYC).", "r²SCAN+SOC single point with band energies, 3 runs (12 atoms, 144 k-points): from 38 s (bands at 25 k-points) to 69 s (bands at 56 k-points) on 16 vCPUs (Intel Xeon), summing to 2.5 min.", "r²SCAN+SOC single point with band energies, 2 runs (12 atoms, 144 k-points): 2.6 min (bands at 218 k-points) and 3.2 min (bands at 219 k-points) on 16 vCPUs (Intel Xeon).", "BoltzTraP2, band interpolation and Boltzmann transport, 3 runs (12 atoms, 18 bands): from 28 s (263 irreducible k-points) to 1.9 min (507 irreducible k-points) on 4 vCPUs (AMD EPYC), summing to 3.9 min.", "Together these used 2.6 vCPU-hours."]}}